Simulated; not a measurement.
{"formula": "BaPdCr2O8", "space_group": "P-3", "property": "electric field gradients and quadrupole couplings", "method": {"name": "r²SCAN", "program": "dft", "known_error": "In our tests on 74 crystals, none a known magnet or with a U, 83 quadrupole couplings lay typically 10% from the measured ones, but small ones can be far off, and in four salts with nearly degenerate d orbitals Fe's Mössbauer splittings were mostly 1.6 to 3 times too large."}, "notes": ["The gradients are for atoms at rest. Vzz is the tensor's principal value of largest size. A coupling is the size of eQVzz/h, for the isotope's tabulated quadrupole moment Q (Stone, IAEA, INDC(NDS)-0833, 2021). A site's number counts its element's sites in the structure's order.", "The gradients are those of the magnetic state, whose order, uneven filling of the orbitals or slight distortion can give a site a gradient or an asymmetry that the structure's symmetry forbids. Where it makes a site's atoms differ, the largest is given. An NQR line leaves out the hyperfine field of that order, which would split it.", "The remaining notes are on the crystal's structure and ground state.", "r²SCAN can choose the wrong magnetic order, or give one to a crystal that really has none."], "caution": "The crystal's structure or ground state is in some doubt; see the notes after the results.", "values": {"sites": {"Ba": {"Vzz_1e21_V_per_m2": -7.71, "asymmetry": 0.0, "isotope": "137Ba", "quadrupole_coupling_size_MHz": 44.0, "highest_NQR_line_MHz": 22.0}, "Pd": {"Vzz_1e21_V_per_m2": null}, "Cr": {"Vzz_1e21_V_per_m2": 2.3, "asymmetry": 0.0, "isotope": "53Cr", "quadrupole_coupling_size_MHz": 8.34, "highest_NQR_line_MHz": 4.17}, "O1": {"Vzz_1e21_V_per_m2": 2.94, "asymmetry": 0.0, "Vzz_axis": "along c (towards a neighbouring Cr)", "isotope": "17O", "quadrupole_coupling_size_MHz": 1.82, "highest_NQR_line_MHz": 0.546}, "O2": {"Vzz_1e21_V_per_m2": 5.28, "asymmetry": 0.11, "Vzz_axis": "at 22° to its shortest bond (to Cr)", "isotope": "17O", "quadrupole_coupling_size_MHz": 3.27, "highest_NQR_line_MHz": 0.979}}}, "structure": {"cell": {"a": 5.247, "c": 7.489}, "sites": [["Ba", "1a", 0, 0, 0], ["Pd", "1b", 0, 0, 0.5], ["Cr", "2d", "1/3", "2/3", 0.2526], ["O", "2d", "1/3", "2/3", 0.0343], ["O", "6g", 0.0697, 0.3399, 0.3181]], "relaxed_in": "r²SCAN", "starting_structure": "a calculated one from the Alexandria database"}, "ground_state": {"method": "r²SCAN", "program": "dft", "energy_above_hull_meV_per_atom": 40, "magnetic_order": "ferromagnetic", "kind_of_order_is_decided_in_this_method": false}, "notes_on_the_results": {"notes": ["In 10²¹ V/m², Vzz comes out as −0.08 (asymmetry 0.00) at Pd. That isn't given as a value, since it's what is left of large parts that cancel, on which our codes have disagreed.", "By Löwdin's projections, O1's p orbital along the axis of Vzz holds 1.50 electrons, and the two across it 1.60 each on average; O2's p orbital along the axis of Vzz holds 1.50 electrons, and the two across it 1.63 each on average. These counts move charge from anions to cations, so they compare only between sites with like neighbours, and to about 0.03 electron. In our tests an imbalance of under 0.2 electron followed the gradient poorly.", "The remaining notes are on the crystal's structure and ground state.", "The magnetic order is undecided, since the lowest states are too close to rank with confidence.", "The gap depends on the order: in r²SCAN and on the same k-points, another state, with opposed spins and no net moment, has a gap that is 0.06 eV wider.", "Without a U, the gap in r²SCAN of a compound with moments on an open d shell can be several times too narrow."]}, "run_times": {"this_property": ["r²SCAN single point with electric field gradients (12 atoms, 192 k-points, spin-polarised): 14 s on 16 vCPUs (AMD EPYC).", "r²SCAN single point (12 atoms, 192 k-points, spin-polarised): 13 s on 16 vCPUs (AMD EPYC).", "Together these used 7.2 vCPU-minutes."]}}